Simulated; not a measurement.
{"formula": "Cs3SnTe3", "space_group": "C2/c", "property": "orbital make-up of the electronic states", "method": {"name": "r²SCAN+rVV10, with Löwdin's projections of the states", "program": "our DFT code", "known_error": "In our tests on 61 crystals, our DFT code and VASP agreed within 0.05 eV on a centre and 1 point on a share nine times in ten, but another choice of orbitals often changes a share by 10 to 60% of itself, and typically moves a centre by 0.1 eV, or by 0.3 for an early metal's d and 0.7 for a metal's p."}, "notes": ["Our DFT code projects the states on free atoms' orbitals, made orthogonal by Löwdin's method, and our own script averages over energy, so counts and shares are approximate.", "A shell's centre is the mean energy of the middle 80% of its filled states, over all its element's atoms, and its marks are the means around their 10% and 90% points. Its count includes its share of the bonds, so a formally empty shell has one too.", "Energies are from the valence-band top, and states are counted down to −17 eV. A shell may have gaps between its marks, so its centre is a mean and needn't be a level. Weight in a distant band can pull a mark far out, and the centre too.", "The shares of the highest filled and the lowest empty state are means over any states that are degenerate with them. Those within 0.3 eV can differ, since a flatter band nearby can outweigh that state.", "The rest of the states lies in shells that aren't named, such as most elements' outer s, or in no orbital, as between the atoms. Most metals' empty p shells aren't projected on, so their neighbours' counts and shares take in part of that weight.", "The empty d shell of Cs isn't projected on, so the other atoms' shares take in part of that weight.", "These states are calculated without spin–orbit coupling, which would split Cs 5p, Sn 5p and Te 5p.", "The remaining notes are on the crystal's structure and ground state.", "The gap in r²SCAN+rVV10 is typically 20 to 30% too narrow, by our tests."], "structure": {"cell": {"a": 17.505, "b": 14.357, "c": 10.26, "beta": 97.15}, "sites": [["Cs", "4e", 0, 0.0874, 0.25], ["Cs", "4e", 0, 0.3906, 0.25], ["Cs", "8f", 0.092, 0.3122, 0.6342], ["Cs", "8f", 0.2133, 0.0282, 0.6825], ["Sn", "8f", 0.1762, 0.259, 0.0474], ["Te", "8f", 0.0769, 0.1303, 0.9223], ["Te", "8f", 0.1201, 0.4354, 0.9801], ["Te", "8f", 0.1882, 0.232, 0.3168]], "relaxed_in": "r²SCAN+rVV10", "starting_structure": "a measured one from the Crystallography Open Database"}, "values": {"filled_shells": {"Cs 5p": {"electrons_per_atom": 6.0, "centre_eV": -8.45, "lower_mark_eV": -8.8, "upper_mark_eV": -8.2}, "Sn 5s": {"electrons_per_atom": 1.4, "centre_eV": -7.31, "lower_mark_eV": -10.9, "upper_mark_eV": -4.8}, "Sn 5p": {"electrons_per_atom": 2.4, "centre_eV": null, "lower_mark_eV": null, "upper_mark_eV": -1.4}, "Te 5s": {"electrons_per_atom": 1.8, "centre_eV": -9.89, "lower_mark_eV": -10.8, "upper_mark_eV": -6.9}, "Te 5p": {"electrons_per_atom": 4.9, "centre_eV": -1.09, "lower_mark_eV": -3.1, "upper_mark_eV": -0.3}}, "shares_within_0.3_eV_of_the_valence_band_top_percent": {"Te 5p": 88, "Sn 5p": 5, "Sn 5s": 2, "the rest": 5}, "shares_within_0.3_eV_of_the_conduction_band_bottom_percent": {"Te 5p": 52, "Sn 5s": 31, "Te 5s": 3, "Sn 5p": 2, "the rest": 12}, "shares_of_the_highest_filled_state_percent": {"Te 5p": 85, "Sn 5p": 8, "Sn 5s": 2, "the rest": 5}, "shares_of_the_lowest_empty_state_percent": {"Te 5p": 50, "Sn 5s": 31, "Te 5s": 4, "Sn 5p": 2, "the rest": 13}}, "ground_state": {"method": "r²SCAN+rVV10", "program": "our DFT code", "energy_above_hull_meV_per_atom": 0, "magnetic_order": "none"}, "notes_on_the_results": {"notes": ["Part of Sn 5p lies far down, among the s bands, which pull its lower mark down to −10.0 eV, and can pull its centre too, which comes out at −3.50 eV, so neither is given as a value.", "The highest energy at which Cs 5p holds most of the states is −8.12 eV, and the next band begins 1.15 eV above that."]}, "run_times": {"this_property": ["Our DFT code, r²SCAN+rVV10 single point with density of states (28 atoms, 3×3×3 k-mesh, 150-point k-mesh for the density of states): 3.0 min on 16 vCPUs (AMD EPYC)."]}}